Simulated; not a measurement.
{"step": "Ni(tmeda)Cl* → NiCl* + tmeda*", "abbreviations": {"tmeda": "tetramethylethylenediamine, C6H16N2"}, "face": "δ-Ni₂Si(100)", "about": "Part of a network of reactions for the thermal atomic layer deposition of Ni2Si on itself. The slab was cut from the crystal at rev-vdW-DF2's lattice (a = 5.016, b = 3.715, c = 7.040 Å), and is 6.9 Å thick, with its lowest 44% of atoms held and Ni outermost. In rev-vdW-DF2 it had the lowest surface energy, by only 1 to 3%, of 57 endings of 9 low-index faces that aren't polar, each in its smallest cell, at chemical potentials midway between those of the film's equilibria with its two neighbouring solids. In rev-vdW-DF2's tests of this slab with Cl, CO and an adatom, a finer k-mesh than the energies' moved an energy of adsorption by up to 0.007 eV (0.5%), a wider cell (where the site was the same) by 0.009 eV (0.7%), and more held layers by 0.07 eV (5.0%), where the percentages are of those energies' mean size. The film is taken to be this form of the crystal, though it may grow in another, or be amorphous.", "method": "Plane-wave PAW DFT in our DFT code. rev-vdW-DF2 made the structures and vibrations, from starts that learned potentials proposed, and r²SCAN+rVV10, optB88-vdW and RPBE are single points on those structures. optB88-vdW is close kin to rev-vdW-DF2, so their agreement shows little, and RPBE has no dispersion, so it binds large fragments too weakly. A star marks what is adsorbed. Each fragment is alone in its cell on a clean face, where a film that grows is crowded and rough. Energies are electronic, with no zero-point energy unless they say so. The slab is Ni72Si36, with its lowest 48 atoms held, in a cell of 1.57 nm² by 25 Å, with a dipole correction. Its k-mesh is 2×2 shifted for structures and 2×2 shifted for energies, which are extrapolated from a Gaussian smearing of 0.2 eV. Each energy had a search for lower electronic states. rev-vdW-DF2's also tested for a magnet, and the other methods have spin only where it found one. Wavenumbers are with the slab held still, so by the reduced mass the stretch of a bond to one of its atoms is too low, by up to about half where that atom is much the lighter. Reactants and products are each at their lowest found, and apart, from runs that aren't among those timed here. Atoms count as bonded within 1.22 times the sum of their covalent radii plus 0.1 Å, and hollows of different stacking aren't told apart.", "search": "The learned potential PET-MAD began 32 scans, and refined the lowest, which it also tried at 24 other places. Another learned potential climbed from 32 copies of the lowest tops. A second search began from a low pose of Ni(tmeda)Cl* that DFT had relaxed. DFT tried 3 of the lowest paths, and a lower one may exist. Moves between sites and conformers are taken to be faster than the step. One calculator jumped between all these structures, which is the likely cause of any warning on its trajectory's energy.", "known_errors": ["Against 15 barriers of small molecules on Ru, Rh, Ir and NiAl, derived from measurements (three are those of functionals that match molecular beams, one of them RPBE), the mean absolute error was 0.41 eV (46% of the mean size) in rev-vdW-DF2, 0.50 (55%) in r²SCAN+rVV10, 0.35 (39%) in optB88-vdW and 0.16 (18%) in RPBE. On average rev-vdW-DF2 put the 7 from the gas 0.56 eV (77%) too low, the 5 splittings on the surface 0.29 eV (31%) too low and the 3 recombinations 0.28 eV (22%) too high. In rev-vdW-DF2, 29 differences between them of over 0.2 eV (0.87 on average) were 58% off, and 86% had the right sign. So rev-vdW-DF2 missed our pass mark (0.2 eV and 25%, with differences under 50% off and 85% right in sign). RPBE met it. Trends between faces are barely tested. No measured case had a halogen, a precursor or a large ligand, or was on Mo or a silicide.", "In all 26 whole reactions that were checked against tabulated enthalpies (of metal halides, carbonyls and RuO₄), all four methods put the way from the gaseous precursor to the film too far uphill, by a mean 1.6 to 1.9 eV a molecule (47% to 57% of the mean size). Their spread doesn't show this error, and how it's shared among the steps is unknown.", "A random 162 steps were searched again on PET-MAD alone, about three times as hard and from another seed. In rev-vdW-DF2 its top was over 0.1 eV lower (about 14% of a typical barrier) in 24, and that much higher in 11. Only 10 of the lower ones were converged saddles that lead to the products, and those were at most 0.5 eV lower.", "As a test of the program alone, VASP made r²SCAN+rVV10 single points on the same structures for 1099 steps of smaller fragments without spin. Its barriers differed from our DFT code's by a mean 0.004 eV (0.6% of their mean size), and by at most 0.03."], "outcome": "The top is a saddle that was converged on DFT's forces, with a negative curvature along its mode. DFT relaxations from its two sides gave the structures before and after it. Those could stop at 0.05 eV/Å, so either may be a shelf and no true minimum.", "top_above_the_reactants_eV": {"rev-vdW-DF2": 0.51, "r²SCAN+rVV10": 0.56, "optB88-vdW": 0.45, "RPBE": 0.37, "range": "0.19 eV, 40% of their mean size (0.11 eV without RPBE)"}, "reaction_energy_eV": {"rev-vdW-DF2": -0.5, "r²SCAN+rVV10": -0.51, "optB88-vdW": -0.5, "RPBE": -0.53, "range": "0.03 eV, 6% of their mean size (0.01 eV without RPBE)", "signs": "agree"}, "rates": {"about": "By transition-state theory, at kT/h over the highest in free energy of the top and the two sides, with no tunnelling, diffusion or count of equivalent paths. Where two fragments meet, a constant is per site, and is to be multiplied by both coverages. The adsorbate's atoms vibrate harmonically on a rigid slab, with imaginary modes and those under 50 cm⁻¹ raised to that, which understates the entropy of what is loosely bound.", "°C": [200, 300, 400], "forward": {"rev-vdW-DF2_zero_point_change_to_the_top_eV": -0.02, "rev-vdW-DF2_prefactor_over_the_top_at_300_°C_per_s": "8.7e+12", "log10_rate_constant_per_s": {"rev-vdW-DF2": [7.8, 8.7, 9.3], "r²SCAN+rVV10": [7.3, 8.3, 9.0], "optB88-vdW": [8.4, 9.2, 9.8], "RPBE": [9.2, 9.9, 10.3], "range": [1.9, 1.6, 1.3], "range_without_RPBE": [1.1, 0.9, 0.8]}}, "backward": {"rev-vdW-DF2_zero_point_change_to_the_top_eV": -0.05, "rev-vdW-DF2_prefactor_over_the_top_at_300_°C_per_s": "2.2e+13", "log10_rate_constant_per_s": {"rev-vdW-DF2": [3.1, 5.0, 6.3], "r²SCAN+rVV10": [2.5, 4.4, 5.8], "optB88-vdW": [3.8, 5.5, 6.7], "RPBE": [4.2, 5.8, 7.0], "range": [1.7, 1.4, 1.2], "range_without_RPBE": [1.3, 1.1, 0.9]}}}, "in_rev-vdW-DF2": {"apart": {"Ni(tmeda)Cl*": "Ni to 2 Ni and 2 Si; N to 1 Ni; Cl to 2 Ni", "NiCl*": "Ni to 2 Ni and 2 Si; Cl to 2 Ni", "tmeda*": "N to 1 Ni (×2)"}, "along_the_path": {"before": {"eV_against_the_top_on_the_structures_mesh": -0.03, "parting_Ni1–N6_Å": 2.17, "bonded": "Ni to 3 Ni and 2 Si; N to 1 Ni; Cl to 1 Ni"}, "top": {"eV_against_the_top_on_the_structures_mesh": 0.0, "parting_Ni1–N6_Å": 2.47, "bonded": "Ni to 2 Ni and 2 Si; N to 1 Ni; Cl to 1 Ni"}, "after": {"eV_against_the_top_on_the_structures_mesh": -0.15, "parting_Ni1–N6_Å": 4.06, "bonded": "Ni to 2 Ni and 2 Si; N to 1 Ni; Cl to 2 Ni"}}, "at_the_top": {"bonds_to_the_slab_Å": {"Ni1–Si(s)": [2.28, 2.45], "Ni1–Ni(s)": [2.48, 2.71], "N17–Ni(s)": [2.1], "Cl26–Ni(s)": [2.25]}, "own_bonds_Å": {"C2–N6": 1.47, "N6–C7": 1.47, "N6–C11": 1.49, "C11–C14": 1.53, "C14–N17": 1.5, "N17–C18": 1.49, "N17–C22": 1.49, "Ni1–Cl26": 2.29}, "bader_charge_e": -0.2, "bader_charges_e": {"Ni1": 0.2, "C2": 0.32, "N6": -0.93, "C7": 0.29, "C11": 0.28, "C14": 0.29, "N17": -0.91, "C18": 0.29, "C22": 0.29, "Cl26": -0.55}, "work_function_eV": {"clean": 4.96, "with_it": 3.96}, "d_band_centre_of_the_bonded_atoms_when_clean_eV": -1.48, "largest_move_of_a_slab_atom_Å": 0.17, "wavenumbers_cm-1": "2i 47 50 62 80 103 114 128 163 169 173 181 200 213 220 256 274 290 297 319 331 384 406 435 456 483 522 787 795 838 948 982 998 1007 1015 1034 1079 1084 1111 1142 1155 1190 1210 1228 1245 1291 1307 1356 1388 1390 1403 1412 1417 1423 1426 1429 1433 1442 1443 1445 1453 1457 2642 2872 2878 2886 2886 2892 2980 2987 2997 2999 3003 3011 3021 3039 3046 3047", "structure_Å": "Ni1 0.00 0.00 0.78; C2 -0.93 0.58 3.88; H3 0.01 1.13 3.95; H4 -1.62 0.90 4.68; H5 -0.71 -0.49 4.01; N6 -1.53 0.79 2.55; C7 -2.76 -0.02 2.45; H8 -3.28 0.19 1.50; H9 -2.48 -1.08 2.46; H10 -3.45 0.17 3.29; C11 -1.74 2.24 2.29; H12 -0.88 2.77 2.71; H13 -1.75 2.38 1.17; C14 -3.07 2.85 2.74; H15 -3.13 2.90 3.84; H16 -3.91 2.24 2.37; N17 -3.31 4.24 2.21; C18 -2.27 5.17 2.74; H19 -2.24 5.11 3.84; H20 -1.29 4.92 2.32; H21 -2.53 6.19 2.43; C22 -4.63 4.67 2.75; H23 -5.41 4.00 2.36; H24 -4.84 5.69 2.41; H25 -4.62 4.64 3.85; Cl26 1.82 0.22 2.15; Ni(s) 0.72 0.80 -1.46; Si(s) -1.54 0.65 -0.77; Si(s) 1.51 -1.27 -0.67; Ni(s) -0.34 2.56 -0.06; Ni(s) -3.46 4.47 0.13; Ni(s) 2.69 0.61 0.11"}}, "notes": ["Whatever has over nine atoms other than H is in a wider cell than the rest. Each energy is taken against its own cell's clean slab."], "run_times": ["a search for a fragment's poses with the learned potential PET-MAD (134 atoms): 1,389 s on 16 vCPUs (AMD EPYC).", "a search for a step's saddles with the learned potential PET-MAD, 2 runs (134 atoms): 2,065 to 5,731 s each on 16 vCPUs (AMD EPYC, Intel Xeon).", "rev-vdW-DF2 search for a saddle and its ends in our DFT code, with the learned potential PET-MAD choosing the steps, 3 runs (134 atoms): 1,403 to 5,422 s each on 16 vCPUs (AMD EPYC, Intel Xeon).", "rev-vdW-DF2 relaxation of a slab in our DFT code (108 atoms): 70 s on 16 vCPUs (AMD EPYC).", "rev-vdW-DF2 single point on a slab in our DFT code, with a search for lower electronic states, 3 runs (108 to 134 atoms): 65 to 791 s each on 16 vCPUs (AMD EPYC).", "r²SCAN+rVV10 single point on a slab in our DFT code, with a search for lower electronic states, 2 runs (108 to 134 atoms): 272 to 1,064 s each on 16 vCPUs (AMD EPYC, Intel Xeon).", "optB88-vdW single point on a slab in our DFT code, with a search for lower electronic states, 2 runs (108 to 134 atoms): 56 to 76 s each on 16 vCPUs (AMD EPYC).", "RPBE single point on a slab in our DFT code, with a search for lower electronic states, 2 runs (108 to 134 atoms): 41 to 70 s each on 16 vCPUs (AMD EPYC).", "searches for saddles and their ends with a learned potential, and not DFT (134 atoms): 12 s on one shared H100.", "rev-vdW-DF2 relaxation of a held top in our DFT code, with the learned potential PET-MAD choosing the steps (134 atoms): 142 s on 16 vCPUs (AMD EPYC).", "rev-vdW-DF2 force constants of an adsorbate by finite differences in our DFT code, 5 runs (134 atoms): 871 to 2,479 s each on 16 vCPUs (AMD EPYC, Intel Xeon)."]}